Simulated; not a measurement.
{"material": "amorphous SiO₂/largely crystalline HfO₂ with an oxide layer of 75% Ta and 25% Sc", "family": "dipole layers between amorphous silica and largely crystalline hafnia", "design": {"dopant": "Sc", "codopant": "Ta", "share": 75}, "added_cations_1e14_per_cm2": {"Sc": 1.81, "Ta": 5.44}, "method": "Learned potentials made this structure. NEP89 quenched the two films, and PET-MAD relaxed them, and then, with every mass set to 25 u, melted the middle of the stack at 5000 K, held it at 3200 K for 4.5 ps, cooled it to 1400 K in 9 ps and then to 100 K, and relaxed it. r²SCAN at 500 eV (PAW, Γ point, dipole correction) then relaxed it for up to 12 steps, towards 0.12 eV/Å. Atoms tagged 0 stayed where the potentials put them, and those tagged 2 moved as one body. The undoped stacks' and crystalline oxides' values were calculated beforehand in the DFT code, with the same PAW files. A threshold shift is the vacuum step of a blank, which is the same stack with a layer of HfO₂, less this stack's.", "check_against_measurements": "This method missed its check: for six elements, differences between mean shifts were 0.32 V off, where 0.25 was allowed and predicting no change gives 0.44. That supports a large change's direction, and not its size. The other quantities are unchecked. Measured with Sc alone, in other stacks: −0.05 V for a whole film of its oxide, with fixed charge taken out (Adachi et al., ECS Transactions 11(4), 157, 2007).", "limits": "There is no silicon channel, gate metal or fixed charge, and the layer was put at the interface by hand. The potentials have no explicit long-range electrostatics. PET-MAD's energies favour large dipoles more than r²SCAN's do, so it probably exaggerates differences between layers. The slab's free faces can set its gap. The melt's height is fixed by an assumed volume for each oxide, which the added thickness mostly repeats.", "note": "This is one small glass. Its step scatters from glass to glass by 0.6 to 1.2 V, depending on the layer, so only the mean of many is a prediction. A state's shares are as the DFT code divides it among the atoms, and another division would give other shares.", "zero_of_the_shifts": "The blank only adds HfO₂ to HfO₂, which should shift nothing, yet its vacuum step lies 0.26 ± 0.05 V from that of the stack with no layer, for an unknown cause. So the zero of these shifts is unsure by about that much, and those from the blank were mostly more negative than the measured ones. This layer's mean shift is negative from the blank and positive from the stack with no layer, so the calculation doesn't show which way it moves a threshold.", "threshold_shift_of_all_cells_V": {"mean": -0.075, "standard_error": 0.071, "cells": 124, "mean_from_the_stack_with_no_layer": 0.193}, "r2SCAN": {"vacuum_step_hafnia_less_silica_eV": -1.945, "slab_gap_eV": 3.944, "highest_filled_state_shares": {"O": 0.94, "Si": 0.0, "Hf": 0.05, "Ta": 0.01, "Sc": 0.01}, "lowest_empty_state_shares": {"O": 0.36, "Si": 0.0, "Hf": 0.2, "Ta": 0.4, "Sc": 0.05}, "threshold_shift_V": -0.054, "largest_force_left_eV_per_angstrom": 0.074, "dopants": {"Sc": {"effective_coordination_number": 5.75, "oxygen_bond_angstrom": 2.144, "share_of_its_oxygens_on_Si": 0.0, "share_of_its_oxygens_on_Hf": 0.83}, "Ta": {"effective_coordination_number": 4.88, "oxygen_bond_angstrom": 1.935, "share_of_its_oxygens_on_Si": 0.09, "share_of_its_oxygens_on_Hf": 0.57}}, "Si_O_Si_bridges": 46, "oxygens_on_one_Si": 4, "O_O_bonds": 0}, "HSE06_on_that_structure": {"vacuum_step_hafnia_less_silica_eV": -2.055, "slab_gap_eV": 4.997}, "structure_from_the_learned_potentials": {"cell_angstrom": [10.5, 10.5, 29.0], "elements": "O O O O Si O O Si O O O Si O O Si O O Si O O O O O O O O O O Si O Si O Si O O Si O Si O O O O Si O Si O O Si O O Si Si Si O O Si O O O O O Si Si O Si Si O Si Si Si O O O O O O O O O O O Hf Hf O Hf Hf O O O O O O O O O O O O O Hf O Hf O Hf O O O Hf O O O O Hf O O O O O Hf O Hf O Hf Hf Hf Hf Hf Hf Hf Hf O O O Hf Hf O O Hf O O O Hf O Hf O O O O Ta Ta Ta Ta Sc O O O O Sc O O O O O O O O Ta O Ta O", "tags": "10111101010011110011001101001001100010001001010101010111000000010100100111211111222121211122212122222212121112221111221211211111212212222222111211111111111111111111111111", "positions_angstrom": [[1.414, 2.073, 9.581], [8.316, 8.392, 5.196], [1.439, 3.712, 15.424], [2.422, 5.146, 17.303], [1.611, 2.35, 11.182], [0.534, 3.45, 11.709], [6.318, 6.711, 5.017], [4.382, 3.297, 12.5], [1.421, 1.264, 5.271], [3.492, 9.8, 9.867], [6.534, 1.057, 5.696], [5.37, 5.598, 5.709], [5.554, 8.737, 9.637], [4.442, 5.237, 9.383], [8.311, 9.359, 11.28], [1.377, 0.916, 11.933], [9.181, 1.003, 5.337], [1.27, 0.757, 8.568], [7.215, 10.396, 11.938], [8.634, 2.888, 12.684], [0.269, 9.429, 5.472], [5.67, 9.144, 5.504], [8.192, 7.827, 11.825], [3.248, 7.468, 8.779], [2.613, 5.385, 7.312], [6.703, 6.031, 10.654], [7.86, 4.992, 7.873], [8.038, 2.604, 7.054], [5.118, 5.773, 10.771], [3.978, 0.631, 5.472], [2.709, 4.539, 5.928], [9.111, 6.345, 9.651], [4.011, 8.231, 9.997], [3.137, 3.019, 6.225], [5.168, 0.045, 7.769], [8.206, 8.943, 8.096], [0.907, 10.06, 9.607], [0.126, 0.5, 5.854], [1.202, 4.577, 5.335], [2.591, 0.856, 7.641], [5.582, 0.931, 10.218], [9.595, 8.329, 7.517], [6.825, 8.054, 5.778], [4.264, 7.131, 11.169], [2.78, 1.459, 6.14], [3.115, 2.787, 11.621], [8.992, 4.563, 5.534], [8.234, 6.412, 11.034], [10.44, 6.802, 5.543], [4.945, 4.65, 11.875], [10.389, 5.257, 6.016], [0.86, 9.992, 11.25], [3.793, 6.082, 8.152], [9.793, 9.871, 11.655], [9.227, 3.782, 9.907], [5.768, 0.679, 11.83], [3.939, 5.173, 5.04], [8.042, 10.459, 7.53], [7.034, 8.044, 7.407], [0.086, 0.824, 7.467], [4.993, 6.322, 7.109], [9.786, 8.22, 5.902], [7.77, 4.099, 6.524], [8.202, 9.182, 9.674], [9.235, 4.966, 8.743], [4.992, 10.249, 9.309], [6.305, 4.276, 5.865], [5.329, 0.082, 6.146], [9.447, 3.814, 11.573], [7.97, 1.132, 6.419], [10.423, 5.112, 7.651], [1.874, 8.969, 11.958], [9.526, 0.03, 20.361], [9.836, 6.647, 15.559], [5.744, 7.047, 23.929], [6.963, 10.272, 19.5], [4.566, 2.946, 20.221], [0.246, 8.987, 18.547], [2.112, 7.89, 16.911], [1.625, 0.293, 19.803], [8.507, 1.796, 22.167], [1.787, 8.793, 23.555], [4.373, 0.044, 22.456], [8.682, 1.789, 18.353], [9.621, 3.546, 22.456], [6.459, 5.65, 19.856], [5.785, 5.29, 21.973], [4.563, 0.195, 20.365], [5.053, 8.07, 17.82], [7.08, 7.651, 19.731], [8.186, 7.042, 23.981], [2.934, 0.044, 23.98], [3.258, 5.294, 22.168], [7.08, 3.647, 19.708], [0.494, 7.046, 23.927], [3.05, 8.724, 19.122], [5.744, 3.543, 23.931], [0.537, 8.792, 21.97], [2.935, 3.543, 23.983], [1.786, 5.293, 23.555], [8.186, 0.043, 23.979], [7.039, 8.792, 23.556], [5.014, 5.348, 18.643], [1.787, 1.791, 23.555], [1.792, 3.009, 19.298], [0.535, 5.294, 21.969], [1.76, 6.465, 19.563], [1.307, 8.406, 20.077], [4.596, 7.069, 20.372], [3.258, 1.795, 22.167], [8.509, 8.793, 22.166], [8.506, 5.295, 22.165], [8.647, 8.933, 19.342], [8.26, 1.211, 15.279], [7.319, 5.458, 17.053], [10.448, 4.29, 17.908], [8.185, 3.545, 23.983], [5.785, 1.786, 21.973], [3.517, 6.623, 18.332], [0.534, 1.785, 21.971], [2.981, 9.762, 13.522], [3.923, 3.776, 13.985], [7.038, 1.792, 23.557], [5.359, 8.148, 15.836], [5.339, 8.87, 19.692], [10.482, 5.318, 19.765], [3.191, 1.614, 19.636], [7.575, 0.536, 17.026], [4.372, 3.545, 22.459], [6.316, 1.849, 19.85], [2.935, 7.043, 23.981], [5.786, 8.791, 21.973], [0.807, 1.48, 17.492], [9.623, 0.044, 22.454], [7.038, 5.293, 23.557], [3.258, 8.794, 22.166], [0.494, 3.546, 23.925], [4.373, 7.046, 22.456], [5.745, 0.045, 23.929], [0.494, 0.044, 23.927], [4.425, 6.161, 16.009], [10.465, 1.654, 19.526], [8.587, 5.52, 19.214], [9.623, 7.044, 22.454], [8.731, 3.756, 15.785], [3.402, 0.702, 14.99], [2.116, 6.127, 14.546], [3.564, 3.073, 16.636], [8.011, 5.865, 15.435], [3.246, 4.801, 15.447], [7.746, 2.867, 14.45], [1.447, 3.308, 17.211], [1.888, 9.976, 17.71], [5.975, 2.396, 15.227], [5.776, 10.216, 16.182], [7.052, 7.453, 15.12], [4.571, 10.322, 12.454], [8.369, 3.902, 17.997], [9.87, 3.443, 20.374], [7.136, 4.76, 14.174], [3.494, 0.768, 17.816], [1.188, 9.029, 14.605], [8.361, 9.304, 17.444], [3.994, 8.444, 14.484], [9.912, 7.296, 20.363], [8.994, 5.329, 12.001], [1.096, 7.41, 15.423], [5.978, 1.721, 17.846], [4.616, 1.455, 16.203], [5.632, 2.194, 12.499]]}, "structure_after_r2SCAN": {"cell_angstrom": [10.5, 10.5, 29.0], "elements": "O O O O Si O O Si O O O Si O O Si O O Si O O O O O O O O O O Si O Si O Si O O Si O Si O O O O Si O Si O O Si O O Si Si Si O O Si O O O O O Si Si O Si Si O Si Si Si O O O O O O O O O O O Hf Hf O Hf Hf O O O O O O O O O O O O O Hf O Hf O Hf O O O Hf O O O O Hf O O O O O Hf O Hf O Hf Hf Hf Hf Hf Hf Hf Hf O O O Hf Hf O O Hf O O O Hf O Hf O O O O Ta Ta Ta Ta Sc O O O O Sc O O O O O O O O Ta O Ta O", "tags": "10111101010011110011001101001001100010001001010101010111000000010100100111211111222121211122212122222212121112221111221211211111212212222222111211111111111111111111111111", "positions_angstrom": [[1.393, 2.018, 9.6], [8.316, 8.392, 5.196], [1.388, 3.293, 15.06], [2.328, 4.726, 16.971], [1.665, 2.193, 11.192], [0.592, 3.296, 11.724], [6.318, 6.711, 5.017], [4.474, 3.109, 12.371], [1.421, 1.264, 5.271], [3.521, 9.781, 9.858], [6.534, 1.057, 5.696], [5.37, 5.598, 5.709], [5.514, 8.605, 9.585], [4.472, 5.22, 9.355], [8.378, 9.222, 11.281], [1.467, 0.707, 11.873], [9.181, 1.003, 5.337], [1.27, 0.757, 8.568], [7.305, 10.25, 11.977], [8.653, 2.619, 12.407], [0.269, 9.429, 5.472], [5.67, 9.144, 5.504], [8.255, 7.702, 11.852], [3.188, 7.422, 8.815], [2.613, 5.385, 7.312], [6.727, 5.925, 10.703], [7.86, 4.992, 7.873], [8.038, 2.604, 7.054], [5.13, 5.707, 10.762], [3.978, 0.631, 5.472], [2.709, 4.539, 5.928], [9.129, 6.299, 9.692], [3.959, 8.179, 10.027], [3.137, 3.019, 6.225], [5.168, 0.045, 7.769], [8.206, 8.943, 8.096], [0.913, 9.989, 9.503], [0.126, 0.5, 5.854], [1.202, 4.577, 5.335], [2.591, 0.856, 7.641], [5.724, 0.766, 10.179], [9.595, 8.329, 7.517], [6.825, 8.054, 5.778], [4.284, 7.063, 11.185], [2.78, 1.459, 6.14], [3.21, 2.569, 11.51], [8.992, 4.563, 5.534], [8.259, 6.287, 11.071], [10.44, 6.802, 5.543], [4.93, 4.519, 11.8], [10.389, 5.257, 6.016], [0.913, 9.825, 11.117], [3.793, 6.082, 8.152], [9.878, 9.7, 11.606], [9.307, 3.731, 9.841], [5.862, 0.498, 11.775], [3.939, 5.173, 5.04], [8.042, 10.459, 7.53], [7.034, 8.044, 7.407], [0.086, 0.824, 7.467], [4.993, 6.322, 7.109], [9.786, 8.22, 5.902], [7.77, 4.099, 6.524], [8.181, 9.114, 9.684], [9.235, 4.966, 8.743], [5.026, 10.14, 9.279], [6.305, 4.276, 5.865], [5.329, 0.082, 6.146], [9.511, 3.666, 11.487], [7.97, 1.132, 6.419], [10.423, 5.112, 7.651], [1.958, 8.725, 11.654], [9.499, -0.44, 19.971], [9.761, 6.29, 15.154], [5.729, 6.577, 23.536], [6.947, 9.808, 19.134], [4.537, 2.502, 19.87], [0.193, 8.562, 18.137], [1.977, 7.481, 16.496], [1.582, -0.168, 19.424], [8.492, 1.326, 21.773], [1.772, 8.323, 23.162], [4.358, -0.426, 22.063], [8.596, 1.356, 17.992], [9.606, 3.076, 22.063], [6.408, 5.204, 19.439], [5.77, 4.821, 21.58], [4.54, -0.266, 19.988], [5.04, 7.678, 17.457], [7.054, 7.191, 19.314], [8.171, 6.572, 23.588], [2.919, -0.426, 23.586], [3.243, 4.824, 21.774], [7.021, 3.214, 19.283], [0.478, 6.576, 23.534], [2.993, 8.272, 18.706], [5.729, 3.073, 23.538], [0.521, 8.322, 21.577], [2.92, 3.073, 23.59], [1.771, 4.823, 23.162], [8.171, -0.427, 23.586], [7.024, 8.323, 23.163], [4.96, 4.905, 18.232], [1.772, 1.322, 23.162], [1.734, 2.518, 18.915], [0.52, 4.824, 21.576], [1.724, 6.035, 19.176], [1.256, 7.983, 19.67], [4.574, 6.615, 19.974], [3.242, 1.325, 21.774], [8.494, 8.323, 21.773], [8.491, 4.825, 21.772], [8.618, 8.477, 18.927], [8.242, 0.822, 14.919], [7.299, 5.098, 16.719], [10.414, 3.808, 17.547], [8.17, 3.075, 23.59], [5.77, 1.316, 21.58], [3.484, 6.208, 17.944], [0.519, 1.315, 21.578], [2.983, 9.494, 13.293], [3.984, 3.417, 13.87], [7.022, 1.322, 23.164], [5.325, 7.78, 15.484], [5.326, 8.424, 19.317], [10.472, 4.864, 19.376], [3.152, 1.164, 19.312], [7.511, 0.112, 16.626], [4.357, 3.075, 22.066], [6.322, 1.395, 19.494], [2.92, 6.573, 23.588], [5.77, 8.322, 21.58], [0.728, 1.009, 17.1], [9.608, -0.425, 22.061], [7.022, 4.824, 23.164], [3.242, 8.324, 21.773], [0.479, 3.076, 23.532], [4.358, 6.576, 22.063], [5.73, -0.425, 23.536], [0.478, -0.426, 23.534], [4.281, 5.867, 15.746], [10.414, 1.194, 19.135], [8.579, 5.061, 18.852], [9.608, 6.574, 22.061], [8.704, 3.387, 15.407], [3.265, 0.344, 14.794], [2.049, 5.759, 14.162], [3.468, 2.665, 16.386], [7.945, 5.464, 15.075], [3.117, 4.497, 15.164], [7.683, 2.479, 14.117], [1.404, 2.816, 16.828], [1.844, 9.543, 17.296], [5.965, 1.989, 15.047], [5.722, 9.818, 15.802], [6.964, 7.024, 14.715], [4.653, 10.16, 12.386], [8.342, 3.486, 17.618], [9.837, 2.976, 19.988], [6.996, 4.328, 13.885], [3.449, 0.309, 17.505], [1.124, 8.736, 14.228], [8.294, 8.889, 17.032], [3.909, 8.09, 14.194], [9.888, 6.854, 19.967], [9.03, 5.162, 12.003], [0.999, 7.081, 14.979], [5.888, 1.247, 17.548], [4.551, 1.093, 15.957], [5.768, 2.044, 12.4]]}, "run_times": ["melt and quench of 2 cells with the learned potential PET-MAD, 64 runs (170 atoms): 2,195 to 5,505 s each on 4 vCPUs (AMD EPYC, Intel Xeon).", "r²SCAN relaxation, 126 runs (170 atoms): 146 to 971 s each on 16 vCPUs (AMD EPYC, Intel Xeon).", "HSE06 single point, 4 runs (170 atoms): 446 to 531 s each on 16 vCPUs (AMD EPYC)."]}